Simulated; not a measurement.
{"formula": "MnTh2N3", "space_group": "Immm", "property": "band gap", "method": {"name": "HSE06, without phonons or spin–orbit coupling", "program": "dft", "known_error": "In our tests HSE06 left no gap in two magnets that are measured to have one of about 1 eV or more."}, "notes": ["The calculation keeps the crystal's symmetry, so it could miss a gap that needs orbitals or charges to order, or atoms to pair.", "The remaining notes are on the crystal's structure and ground state.", "r²SCAN can give a metal moments that are too large, or that the real one lacks, and can choose the wrong order."], "structure": {"cell": {"a": 3.561, "b": 3.805, "c": 12.781}, "sites": [["Mn", "2a", 0, 0, 0], ["Th", "4i", 0, 0, 0.3546], ["N", "2d", 0.5, 0, 0.5], ["N", "4i", 0, 0, 0.1633]], "relaxed_in": "r²SCAN", "starting_structure": "a calculated one from the Materials Project"}, "values": {"band_gap_eV": 0.0}, "ground_state": {"method": "r²SCAN", "program": "dft", "energy_above_hull_meV_per_atom": 0, "band_gap_eV": 0.0, "band_gap_with_spin_orbit_eV": 0.0, "magnetic_order": "antiferromagnetic"}, "run_times": {"this_property": ["HSE06 single point with band energies (12 atoms, 96 k-points, bands at 11 k-points, spin-polarised): 3.3 h on 16 vCPUs (AMD EPYC).", "PBEsol+U single point, 2 runs (12 atoms, 16 k-points, spin-polarised): 7 s each on 4 vCPUs (AMD EPYC).", "PBEsol+U search for the lowest filling of the orbitals (12 atoms, 16 k-points, spin-polarised, light settings): 15 s on 4 vCPUs (AMD EPYC).", "HSE06 single point with band energies, unfinished (12 atoms, 96 k-points, bands at 11 k-points, spin-polarised): 5.0 h on 16 vCPUs (AMD EPYC).", "Together these used 132 vCPU-hours."]}}